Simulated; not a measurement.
{"formula": "Y2NbRu5B2", "space_group": "P4/mbm", "property": "electric field gradients and quadrupole couplings", "method": {"name": "r²SCAN", "program": "dft", "known_error": "In our tests on 74 crystals, 83 quadrupole couplings of various elements lay typically 10% from the measured ones, and within 25% four times in five, though small ones can be far off."}, "notes": ["The gradients are for atoms at rest. Vzz is the tensor's principal value of largest size. A coupling is the size of eQVzz/h, for the isotope's tabulated quadrupole moment Q (Stone, IAEA, INDC(NDS)-0833, 2021). A site's number counts its element's sites in the structure's order."], "caution": "Some of these results are doubtful; see the notes after them.", "structure": {"cell": {"a": 9.629, "c": 3.114}, "sites": [["Y", "4g", 0.1748, 0.6748, 0], ["Nb", "2a", 0, 0, 0], ["Ru", "2c", 0, 0.5, 0.5], ["Ru", "8j", 0.0709, 0.2178, 0.5], ["B", "4g", 0.3796, 0.8796, 0]], "relaxed_in": "r²SCAN", "starting_structure": "a calculated one from the Alexandria database"}, "values": {"sites": {"Y": {"Vzz_1e21_V_per_m2": 10.6, "asymmetry": 0.32}, "Nb": {"Vzz_1e21_V_per_m2": -5.15, "asymmetry": 0.0, "isotope": "93Nb", "quadrupole_coupling_size_MHz": 39.9, "highest_NQR_line_MHz": 6.64}, "Ru1": {"Vzz_1e21_V_per_m2": -10.1, "asymmetry": 0.95, "isotope": "101Ru", "quadrupole_coupling_size_MHz": 112, "highest_NQR_line_MHz": 29.9}, "Ru2": {"Vzz_1e21_V_per_m2": -2.45, "asymmetry": 0.09, "isotope": "101Ru", "quadrupole_coupling_size_MHz": 27.2, "highest_NQR_line_MHz": 8.16}, "B": {"Vzz_1e21_V_per_m2": 0.09, "asymmetry": 0.5, "Vzz_axis": "at right angles to c", "isotope": "11B", "quadrupole_coupling_size_MHz": 0.089, "highest_NQR_line_MHz": 0.046}}}, "ground_state": {"method": "r²SCAN", "program": "dft", "energy_above_hull_meV_per_atom": 0, "magnetic_order": "none"}, "notes_on_the_results": {"notes": ["At B, a coarser mesh of k-points changes the gradient by 6%.", "By Löwdin's projections, B's p orbital along the axis of Vzz holds 0.84 electrons, and the two across it 0.84 each on average. These counts move charge from anions to cations, so they compare only between sites with like neighbours, and to about 0.03 electron. In our tests an imbalance of under 0.2 electron followed the gradient poorly.", "At Y, Nb, Ru1 and Ru2, a coarser mesh of k-points may change the gradient by up to a quarter, or by 0.04 × 10²¹ V/m² where it is small.", "Where the asymmetry is near 1, Vzz's sign and axis say little."]}, "run_times": {"this_property": ["r²SCAN single point with electric field gradients, 2 runs (20 atoms): 13 s (324 k-points) and 20 s (640 k-points) on 16 vCPUs (AMD EPYC).", "r²SCAN single point (20 atoms, 324 k-points): 34 s on 16 vCPUs (Intel Xeon).", "Together these used 18 vCPU-minutes."]}}